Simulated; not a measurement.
{"formula": "Sc3NbRu4", "space_group": "I4/mmm", "property": "relaxed structure and formation energy", "method": {"name": "r²SCAN", "program": "dft", "known_error": "On alloys and other crystals with few anions or none in our tests, it missed measured formation enthalpies by 0.05 eV per atom and volumes by 1.5% on average. Its competing phases and elements may have used one too. Put on one zero, their energies agreed within 0.13 meV per atom in nine of ten, but about one magnetic run in fifty ended in another state."}, "notes": ["A learned potential took the relaxation's first steps, and DFT finished it. No distortion of lower symmetry was looked for, except any that an order of spins or orbitals brings, so the crystal may be unstable against one.", "The hull is built from a list of measured and predicted phases of these elements, in the same method. Most of those were relaxed by a learned potential and then loosely by DFT, which in a few left the potential's cell as it was.", "In our tests the cohesive energies of 22 transition metals missed by 0.4 eV per atom on average, and a compound carries its elements' errors in proportion.", "The states at the Fermi level are averaged over about 0.1 eV.", "A label such as Sc1 counts that element's sites, in the structure's order.", "The formation energy is relative to hcp Sc (ferromagnetic in r²SCAN, unlike the real metal; the moments lower that metal by about 40 meV per Sc atom), bcc Nb and hcp Ru.", "Our list of phases has no other structure of this formula, so none was compared."], "values": {"formation_energy_eV_per_atom": -0.622, "energy_above_hull_meV_per_atom": 0, "cohesive_energy_eV_per_atom": 6.08, "band_gap_eV": 0.0, "states_at_fermi_level_per_eV_per_atom": 0.39, "unenhanced_sommerfeld_coefficient_mJ_per_K2_per_mol_of_atoms": 0.91, "density_g_per_cm3": 8.16, "volume_Å3_per_atom": 16.08, "magnetic_order": "none", "dimensions_of_bonding": 3, "is_polar": false, "nearest_neighbours_Å": {"Nb–Ru": 2.72, "Sc–Ru": 2.72}, "neighbours": {"Sc1": "8 Ru at 2.72 Å, 2 Sc at 3.17 Å and 4 Nb at 3.18 Å", "Sc2": "8 Ru (4 at 2.78 and 4 at 2.80 Å), 5 Sc (1 at 3.17 and 4 at 3.18 Å) and 1 Nb at 3.20 Å", "Nb": "8 Ru at 2.72 Å and 6 Sc (4 at 3.18 and 2 at 3.20 Å)", "Ru": "6 Sc (2 at 2.72, 2 at 2.78 and 2 at 2.80 Å), 2 Nb at 2.72 Å and 5 Ru (1 at 3.08 and 4 at 3.18 Å)"}, "lowest_mixture_of_other_formulas": [{"formula": "Sc5NbRu6", "space_group": "Immm", "share_of_atoms": 0.5, "formation_energy_eV_per_atom": -0.605, "structure_is_from": "Alexandria"}, {"formula": "Sc2NbRu3", "space_group": "Cmmm", "share_of_atoms": 0.5, "formation_energy_eV_per_atom": -0.63, "structure_is_by_analogy": true}], "energy_above_that_mixture_meV_per_atom": -5}, "structure": {"cell": {"a": 4.494, "c": 12.742}, "sites": [["Sc", "2a", 0, 0, 0], ["Sc", "4e", 0, 0, 0.2487], ["Nb", "2b", 0, 0, 0.5], ["Ru", "8g", 0, 0.5, 0.1207]], "relaxed_in": "r²SCAN", "before_relaxation": {"source": "a calculated one from the Alexandria database", "space_group": "I4/mmm", "cell": {"a": 4.521, "c": 12.799}, "sites": [["Sc", "2a", 0, 0, 0], ["Sc", "4e", 0, 0, 0.2489], ["Nb", "2b", 0, 0, 0.5], ["Ru", "8g", 0, 0.5, 0.1212]]}}, "notes_on_the_results": {"notes": ["The relaxed crystal is itself among the listed phases, one from Alexandria.", "No lower state came from starting with parallel spins."]}, "run_times": {"relaxation_and_ground_state": ["The learned potential PET-MAD, first guess at the structure, which DFT may not use (8 atoms): 11 s on 4 vCPUs (Intel Xeon).", "r²SCAN single point, 5 runs (8 atoms): from 7 s (243 k-points, light settings) to 18 s (800 k-points) on 4 vCPUs (AMD EPYC), summing to 60 s.", "r²SCAN relaxation (8 atoms, 256 k-points, 5 steps): 15 s on 4 vCPUs (AMD EPYC).", "r²SCAN single point with band energies (8 atoms, 400 k-points, bands at 172 k-points): 18 s on 4 vCPUs (AMD EPYC).", "Together these used 6.9 vCPU-minutes."]}}